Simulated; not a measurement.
{"step": "CH3C* → CH2C* + H*", "face": "Ni₂Al₃(10-11)", "about": "Part of a network of reactions for the thermal atomic layer deposition of Ni2Al3 on itself. The slab was cut from the crystal at rev-vdW-DF2's lattice (a = 4.023, c = 4.895 Å), and is 8.5 Å thick, with its lowest 56% of atoms held and Al outermost. In rev-vdW-DF2 it had the lowest surface energy of 27 endings of 9 low-index faces that aren't polar, each in its smallest cell, at chemical potentials midway between those of the film's equilibria with its two neighbouring solids. In rev-vdW-DF2's tests of this slab with Cl, CO and an adatom, a finer k-mesh than the energies' moved an energy of adsorption by up to 0.01 eV (0.9%), a wider cell (where the site was the same) by 0.01 eV (0.9%), and more held layers by 0.04 eV (2.9%), where the percentages are of those energies' mean size.", "method": "Plane-wave PAW DFT in our DFT code. rev-vdW-DF2 made the structures and vibrations, from starts that learned potentials proposed, and r²SCAN+rVV10, optB88-vdW and RPBE are single points on those structures. optB88-vdW is close kin to rev-vdW-DF2, so their agreement shows little, and RPBE has no dispersion, so it binds large fragments too weakly. A star marks what is adsorbed. Each fragment is alone in its cell on a clean face, where a film that grows is crowded and rough. Energies are electronic, with no zero-point energy unless they say so. The slab is Al60Ni30, with its lowest 50 atoms held, in a cell of 1.21 nm² by 25 Å, with a dipole correction. Its k-mesh is 2×2 shifted for structures and 3×3 for energies, which are extrapolated from a Gaussian smearing of 0.2 eV. Each energy had a search for lower electronic states. rev-vdW-DF2's also tested for a magnet, and the other methods have spin only where it found one. Wavenumbers are with the slab held still, so by the reduced mass the stretch of a bond to one of its atoms is too low, by up to about half where that atom is much the lighter. Reactants and products are each at their lowest found, and apart, from runs that aren't among those timed here. Atoms count as bonded within 1.22 times the sum of their covalent radii plus 0.1 Å, and hollows of different stacking aren't told apart.", "search": "The learned potential PET-MAD began 18 scans and 40 guesses with the bonds half made, and refined the lowest, which it also tried at 24 other places. Another learned potential climbed from 32 copies of the lowest tops. DFT tried 2 of the lowest paths, and a lower one may exist. Moves between sites and conformers are taken to be faster than the step. One calculator jumped between all these structures, which is the likely cause of any warning on its trajectory's energy.", "known_errors": ["Against 15 barriers of small molecules on Ru, Rh, Ir and NiAl, derived from measurements (three are those of functionals that match molecular beams, one of them RPBE), the mean absolute error was 0.41 eV (46% of the mean size) in rev-vdW-DF2, 0.50 (55%) in r²SCAN+rVV10, 0.35 (39%) in optB88-vdW and 0.16 (18%) in RPBE. On average rev-vdW-DF2 put the 7 from the gas 0.56 eV (77%) too low, the 5 splittings on the surface 0.29 eV (31%) too low and the 3 recombinations 0.28 eV (22%) too high. In rev-vdW-DF2, 29 differences between them of over 0.2 eV (0.87 on average) were 58% off, and 86% had the right sign. So rev-vdW-DF2 missed our pass mark (0.2 eV and 25%, with differences under 50% off and 85% right in sign). RPBE met it. Trends between faces are barely tested. No measured case had a halogen, a precursor or a large ligand, or was on Mo or a silicide.", "A random 162 steps were searched again on PET-MAD alone, about three times as hard and from another seed. In rev-vdW-DF2 its top was over 0.1 eV lower (about 14% of a typical barrier) in 24, and that much higher in 11. Only 10 of the lower ones were converged saddles that lead to the products, and those were at most 0.5 eV lower.", "As a test of the program alone, VASP made r²SCAN+rVV10 single points on the same structures for 1099 steps of smaller fragments without spin. Its barriers differed from our DFT code's by a mean 0.004 eV (0.6% of their mean size), and by at most 0.03."], "outcome": "The top is a saddle that was converged on DFT's forces, with a negative curvature along its mode. DFT relaxations from its two sides gave the structures before and after it. Those could stop at 0.05 eV/Å, so either may be a shelf and no true minimum.", "top_above_the_reactants_eV": {"rev-vdW-DF2": 1.29, "r²SCAN+rVV10": 1.38, "optB88-vdW": 1.27, "RPBE": 1.38, "range": "0.11 eV, 8% of their mean size (0.11 eV without RPBE)"}, "reaction_energy_eV": {"rev-vdW-DF2": 0.29, "r²SCAN+rVV10": 0.32, "optB88-vdW": 0.25, "RPBE": 0.35, "range": "0.10 eV, 33% of their mean size (0.07 eV without RPBE)", "signs": "agree"}, "rates": {"about": "By transition-state theory, at kT/h over the highest in free energy of the top and the two sides, with no tunnelling, diffusion or count of equivalent paths. Where two fragments meet, a constant is per site, and is to be multiplied by both coverages. The adsorbate's atoms vibrate harmonically on a rigid slab, with imaginary modes and those under 50 cm⁻¹ raised to that, which understates the entropy of what is loosely bound.", "°C": [200, 300, 400], "forward": {"rev-vdW-DF2_zero_point_change_to_the_top_eV": -0.17, "rev-vdW-DF2_prefactor_over_the_top_at_300_°C_per_s": "1.8e+12", "log10_rate_constant_per_s": {"rev-vdW-DF2": [0.2, 2.4, 3.9], "r²SCAN+rVV10": [-0.7, 1.6, 3.2], "optB88-vdW": [0.4, 2.5, 4.0], "RPBE": [-0.7, 1.6, 3.3], "range": [1.1, 0.9, 0.8], "range_without_RPBE": [1.1, 0.9, 0.8]}}, "backward": {"rev-vdW-DF2_zero_point_change_to_the_top_eV": -0.03, "rev-vdW-DF2_prefactor_over_the_top_at_300_°C_per_s": "1.5e+13", "log10_rate_constant_per_s": {"rev-vdW-DF2": [2.8, 4.6, 6.0], "r²SCAN+rVV10": [2.0, 4.0, 5.4], "optB88-vdW": [2.5, 4.4, 5.7], "RPBE": [2.5, 4.4, 5.8], "range": [0.8, 0.6, 0.6], "range_without_RPBE": [0.8, 0.6, 0.6]}}}, "in_rev-vdW-DF2": {"apart": {"CH3C*": "C to 4 Al", "CH2C*": "C to 4 Al; C to 1 Al", "H*": "H to 1 Al"}, "along_the_path": {"before": {"eV_against_the_top_on_the_structures_mesh": -1.3, "parting_C2–H5_Å": 1.1, "bonded": "C to 4 Al"}, "top": {"eV_against_the_top_on_the_structures_mesh": 0.0, "parting_C2–H5_Å": 2.0, "bonded": "C to 4 Al; H to 1 Al"}, "after": {"eV_against_the_top_on_the_structures_mesh": -0.6, "parting_C2–H5_Å": 3.78, "bonded": "C to 4 Al; C to 1 Al; H to 1 Al"}}, "at_the_top": {"bonds_to_the_slab_Å": {"C1–Al(s)": [2.04, 2.11, 2.11, 2.3], "H5–Al(s)": [1.66]}, "own_bonds_Å": {"C1–C2": 1.4, "C2–H3": 1.1, "C2–H4": 1.1}, "bader_charge_e": -2.48, "bader_charges_e": {"C1": -1.89, "C2": -0.06, "H3": 0.03, "H4": 0.03, "H5": -0.6}, "work_function_eV": {"clean": 3.87, "with_it": 3.73}, "largest_move_of_a_slab_atom_Å": 0.46, "wavenumbers_cm-1": "338i 187 222 276 314 394 460 646 979 1044 1259 1459 1563 2961 3030", "structure_Å": "C1 0.00 0.00 0.95; C2 0.29 0.49 2.24; H3 1.16 0.15 2.82; H4 -0.42 1.09 2.82; H5 1.30 2.18 1.89; Al(s) -1.53 1.04 -0.06; Al(s) 1.64 -0.86 -0.06; Al(s) 1.13 1.89 0.26; Al(s) -0.93 -1.56 0.03"}}, "run_times": ["a search for a fragment's poses with the learned potential PET-MAD (95 atoms): 197 s on 16 vCPUs (AMD EPYC).", "a search for a step's saddles with the learned potential PET-MAD (95 atoms): 1,999 s on 16 vCPUs (Intel Xeon).", "rev-vdW-DF2 search for a saddle and its ends in our DFT code, with the learned potential PET-MAD choosing the steps (95 atoms): 1,510 s on 16 vCPUs (Intel Xeon).", "rev-vdW-DF2 relaxation of a slab in our DFT code (90 atoms): 31 s on 16 vCPUs (AMD EPYC).", "rev-vdW-DF2 single point on a slab in our DFT code, with a search for lower electronic states, 3 runs (90 to 95 atoms): 43 to 650 s each on 16 vCPUs (AMD EPYC, Intel Xeon).", "r²SCAN+rVV10 single point on a slab in our DFT code, with a search for lower electronic states, 2 runs (90 to 95 atoms): 135 to 233 s each on 16 vCPUs (AMD EPYC, Intel Xeon).", "optB88-vdW single point on a slab in our DFT code, with a search for lower electronic states, 2 runs (90 to 95 atoms): 32 to 63 s each on 16 vCPUs (AMD EPYC).", "RPBE single point on a slab in our DFT code, with a search for lower electronic states, 2 runs (90 to 95 atoms): 42 to 100 s each on 16 vCPUs (AMD EPYC, Intel Xeon).", "searches for saddles and their ends with a learned potential, and not DFT (95 atoms): 14 s on one shared H100.", "rev-vdW-DF2 force constants of an adsorbate by finite differences in our DFT code (95 atoms): 612 s on 16 vCPUs (AMD EPYC)."]}